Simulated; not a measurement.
{"formula": "ZrRhGa", "space_group": "P-62m", "property": "surface energy and work function", "of": {"face": "(1 0 -1 0)", "terminations": ["half a plane of Ga, with Rh at 0.41 Å beneath it as cut", "half a plane of Ga, with ZrRhGa at 1.66 Å beneath it as cut"]}, "method": {"name": "r²SCAN on a slab", "program": "dft", "known_error": "In our r²SCAN tests, work functions were 0.2 eV too low on average and up to 0.7 (37 faces of 16 crystals), and five elements' mean surface energies within 21% of measurement; compounds' are untested."}, "notes": ["The surface stress is rough: in our test on one face of a metal, it went from 0.8 to 1.9 N/m with the mesh and the thickness.", "The cut leaves half of one plane on each side, and a face that ends in a whole plane can have very different values.", "The slab's two sides differ, so its energy and stress are their means, and any pair of numbers is in the order of the terminations.", "The slab is bare and stoichiometric. A learned potential (PET-OMat) chose its cut and starting positions, from which r²SCAN relaxed it, with its middle held. A reconstruction may have been missed, and no other thickness was tried."], "structure": {"cell": {"a": 7.169, "c": 3.423}, "sites": [["Zr", "3f", 0.3995, 0, 0], ["Rh", "1a", 0, 0, 0], ["Rh", "2d", "1/3", "2/3", 0.5], ["Ga", "3g", 0.7331, 0, 0.5]], "relaxed_in": "r²SCAN", "starting_structure": "a calculated one from the Materials Project", "slab": {"atoms": 54, "thickness_A": 18.6, "surface_cell": {"a": 3.42, "b": 14.34, "gamma": 90.0}}}, "values": {"mean_surface_energy_J_per_m2": 1.94, "work_function_eV": [4.26, 4.28], "mean_tensile_surface_stress_averaged_over_directions_N_per_m": 1.2, "outer_atoms_move_out_from_slab_middle_A": [{"Ga": 0.01}, {"Ga": -0.49}]}, "ground_state": {"method": "r²SCAN", "program": "dft", "energy_above_hull_meV_per_atom": 0, "magnetic_order": "none"}, "notes_on_the_results": {"notes": ["The cut breaks 20.4 Zr–Ga (2.94 to 3.05 Å), 12.2 Rh–Ga (2.57 to 2.66 Å) and 12.2 Zr–Rh (2.78 to 2.86 Å) bonds per nm², for the two new faces together.", "Another cut of this face gives 1.92 J/m², as the mean of its two sides."]}, "run_times": {"this_property": ["The learned potential PET-OMat, first guess at the structure, which DFT may not use (9 atoms): 9 s on 4 vCPUs (Intel Xeon).", "The learned potential PET-OMat, screening and relaxations of candidate slabs, 3 runs (at most 112 atoms): from 58 s (1 face) to 3.2 min (10 faces) on 16 vCPUs, summing to 5.5 min.", "r²SCAN relaxation in a fixed cell, 5 runs (cell with vacuum): from 45 s (27 atoms, 33 k-points, 6 steps) to 2.6 min (54 atoms, 33 k-points, 5 steps) on 16 vCPUs (AMD EPYC), summing to 8.7 min.", "r²SCAN single point, 7 runs: from 36 s (27 atoms, 80 k-points, cell with vacuum) to 3.7 min (54 atoms, 64 k-points, cell with vacuum) on 16 vCPUs (AMD EPYC), summing to 10 min.", "r²SCAN single point, 3 runs (9 atoms): from 83 s (1,323 k-points) to 2.0 min (1,520 k-points) on 4 vCPUs (AMD EPYC), summing to 5.2 min.", "Together these used 6.8 vCPU-hours.", "These runs were for 5 cuts of its faces together."]}}